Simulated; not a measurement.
{"formula": "La2MgTiO6", "space_group": "P2_1/c", "property": "point defect", "of": {"defect": "F on O's site", "site": ["O", "4e", 0.3341, 0.2212, 0.0421]}, "method": {"name": "r²SCAN supercell at one k-point, searched from several starting structures in PBEsol, relaxed in VASP, given its energies by single points in our DFT code, corrected for its size, and set against HSE06's band edges", "program": "VASP 6.6.1 for the supercells' structures, with our DFT code for their energies, our DFT code for the band edges and the permittivity, and pydefect 0.10.1 for the correction", "known_error": "Twenty donors' levels were 0.15 eV from measured ones on average, but the seven deeper than 0.1 eV were 0.4 off and the worst 1.4; formation energies were 0.5 eV off for Schottky and Frenkel pairs, nearly all in halides, and a like calculation of neutral oxygen vacancies was 0.8 eV off. All those tests but the oxygen vacancies' had VASP's energies for the supercells, and not our DFT code's. The cells weren't relaxed again in our DFT code, which would usually change the energies only slightly. A capture's relaxation and emission peak are more sensitive to that."}, "notes": ["Charges from +1 to −1 were calculated, in a supercell of 80 atoms whose images lie 11.1 Å apart. There, at one mean-value k-point, away from Γ, VASP relaxed twelve defect structures with PBEsol, and then, with r²SCAN, the best at each charge that the defect held. A relaxation stops, often at its first step in the second functional, once it is predicted to gain under 4 meV more in the first or 8 meV in the second, and that gain is counted. One that runs out of steps may have up to 50 meV left. The size correction (after Kumagai and Oba) uses a static permittivity of 30 to 33 by axis. Of three sites it is on the one that is lowest at a charge of +1, by 0.02 and 0.05 eV in PBEsol. Its other charges were started only there, and on another site its levels may differ.", "Only the nearest neighbours are listed, so longer bonds may be left out. In such a compound of Ti, HSE06's gap may be too wide as well as too narrow, and the levels' depths err with it. The edges' error also passes into the formation energies of charged states, and of those with a shallow or localised carrier.", "The remaining notes are on the crystal's structure and ground state.", "In a wide-gap oxide of Ti, V, Nb, Ta, Mo or W, the gap in r²SCAN is typically 0 to 15% below the measured edge of absorption, by our tests."], "caution": "Some of these results are doubtful; see the notes after them.", "values": {"host_band_gap_eV": 4.94, "stable_charges": [1, 0], "further_charges_may_be_stable": true, "transition_levels": [{"charges": "+1/0", "above_valence_band_eV": 4.17, "below_conduction_band_eV": 0.77, "kind": "electron localised at the defect"}], "formation_energy_with_fermi_level_at_valence_band_top_eV": {"+1": -3.54, "0": 0.63}, "formation_energy_with_fermi_level_in_mid_gap_eV": -1.07, "growth_for_these_energies": {"favours_the_defect": "most", "chemical_potentials_from_elements_at_0_K_eV": {"F": -5.18, "O": -4.76}, "in_equilibrium_with": ["solid MgO from the Materials Project", "solid TiO from the Materials Project", "solid LaOF from the Materials Project"]}, "unpaired_electrons": {"+1": 0, "0": 1}, "capture_of_a_carrier": {"charge_before": 0, "captures": "hole", "zero_phonon_line_eV": 4.17, "relaxation_energy_eV": 0.97, "mean_phonon_energy_meV": 69, "huang_rhys_factor": 13.9, "classical_barrier_to_nonradiative_capture_eV": 2.65, "emission_peak_if_radiative_eV": 3.2, "emission_width_at_300_K_eV": 0.65}}, "structure": {"cell": {"a": 5.559, "b": 5.587, "c": 9.624, "beta": 125.19}, "sites": [["La", "4e", 0.2562, 0.032, 0.7495], ["Mg", "2a", 0, 0, 0], ["Ti", "2d", 0.5, 0, 0.5], ["O", "4e", 0.1795, 0.0172, 0.257], ["O", "4e", 0.2635, 0.7087, 0.0404], ["O", "4e", 0.3341, 0.2212, 0.0421]], "relaxed_in": "r²SCAN", "starting_structure": "a measured one from the Crystallography Open Database"}, "ground_state": {"method": "r²SCAN", "program": "our DFT code", "energy_above_hull_meV_per_atom": 0, "magnetic_order": "none"}, "notes_on_the_results": {"notes": ["Aligned by the mean electrostatic potential, HSE06's valence-band top lies 0.71 eV below r²SCAN's, and its conduction-band bottom 0.55 eV above r²SCAN's, whose gap is 3.68 eV with the supercell's settings. Unless it is said below, a deep level stays put while those edges move, so its depth changes by that edge's shift.", "The formation energies and levels are from single points in our DFT code with r²SCAN, at the same k-point, on the structures that VASP relaxed: the perfect cell's and the defect's at a charge of +1, and also as the trapped electron distorts it. The elements' energies are our DFT code's too, as the chemical potentials are. The structures, the spins, the orbitals that decide which states count and the relaxation that follows a capture are VASP's. So are r²SCAN's own gap and band edges above, and the energy by which the perfect crystal traps a carrier, which therefore compares only roughly with the energies here.", "At the level (+1/0) the electron is localised on a single Ti (one with 1 F and 5 O neighbours). Its energy is taken from the orbital that it fills, in the distorted cell with that orbital empty, since r²SCAN would spread it out, and moves with the conduction-band bottom from r²SCAN to HSE06. It isn't known whether the defect can turn negative, since no starting structure put a second electron into the first one's distortion.", "At a charge of +1, it has 1 Mg at 2.05 Å, 1 Ti at 2.22 Å and 3 La at 2.53 to 2.84 Å, where O had 1 Ti at 1.97 Å, 1 Mg at 2.07 Å and 3 La at 2.44 to 2.80 Å. At a charge of 0 the defect has the localised electron. 81% of its orbital is on one Ti. The Ti's 5 bonds to O, of 1.83 to 1.95 Å, lengthen by between 0.04 and 0.13 Å, and its bond to F, of 2.22 Å, shortens by 0.06 Å.", "At a charge of 0 the defect can capture a hole from the valence-band top, which frees 4.17 eV. The atoms then move, by 2.4 amu^½ Å in mass-weighted distance, and give 0.97 eV to phonons, so the emission peaks at 3.20 eV. Of that relaxation, 0.33 eV is the correction for the cell's size, mostly for the ions' polarisation beyond it. The motion and its forces are only those within the cell. By the forces that set off that motion, the phonons' mean energy is 69 meV, and so the Huang–Rhys factor is 14. That makes the band 0.61 eV wide at half its height in the cold, and 0.65 eV at 300 K. The two states' parabolas cross 2.7 eV up, which is the classical barrier to capture without light. Any error in HSE06's gap passes into these energies. Stiff modes rule the phonons' mean energy, so the Huang–Rhys factor is a lower bound. The hole is taken from its band's edge, though by this method it first traps itself in this crystal, by 0.38 eV, which would lower the zero-phonon line by as much. In our tests in GaN, this method's emission peaks were 0.15 to 0.9 eV too low.", "At a charge of −1 the extra electrons spread widely from each of the search's usual starting structures that settled in PBEsol, whose conduction band lies too low. A DX centre isn't ruled out.", "By this method an electron also traps itself in the perfect crystal, by 0.62 eV, so no more than the rest of its depth binds it to the defect.", "F₂ and O₂ are taken as no richer than at 1000 K and 1 bar, and all else is at 0 K. With the Fermi level less than 3.54 eV above the valence-band top its energy is below zero, so it would form until it had pushed the Fermi level back."]}, "run_times": {"this_property": ["Our DFT code, r²SCAN single point, 4 runs: from 18 s (20 atoms, 36 k-points) to 32 s (80 atoms, 1 k-point, charged cell) on 4 vCPUs, summing to 1.8 min.", "Our DFT code, HSE06 single point with band energies (20 atoms, 24 k-points, bands at 3 k-points): 62 s on 16 vCPUs (AMD EPYC).", "Our DFT code, r²SCAN single point with band energies, 2 runs (20 atoms, 72 k-points): 15 s (bands at 14 k-points) and 31 s (bands at 4 k-points) on 4 vCPUs.", "Our DFT code, r²SCAN DFPT Γ-point phonons, permittivity and Born charges with their ground state (20 atoms, 36 k-points, further k-points of its own for the field's response): 52 s on 16 vCPUs (AMD EPYC).", "pydefect, finite-size charge corrections, 15 runs: 2 to 3 s each on 4 vCPUs (AMD EPYC), summing to 38 s.", "Its runs, timed or not, include those on the perfect crystal, and any on an element, but not those behind its hull of competing phases."]}}